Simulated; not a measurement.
{"formula": "AuBi", "space_group": "Cmcm", "property": "relaxed structure and formation energy", "method": {"name": "r²SCAN", "program": "dft", "known_error": "On compounds other than oxides and halides in our tests, it missed measured formation enthalpies by 0.06 eV per atom and volumes by 1.6% on average. Its competing phases and elements may have used any of our builds. Put on one zero, their energies agreed within 0.13 meV per atom in nine of ten, but about one magnetic run in fifty ended in another state."}, "notes": ["A learned potential took the relaxation's first steps, and DFT finished it. No distortion of lower symmetry was looked for, except any that an order of spins or orbitals brings, so the crystal may be unstable against one.", "The values with spin–orbit coupling rest on a further run, with no atom moved. All the others leave it out. In our tests on four compounds of Pb, formation energies lay 0.12 eV per atom below measured enthalpies on average without the coupling, and 0.03 below with it.", "The hull is built from a list of measured and predicted phases of these elements, in the same method. Most of those were relaxed by a learned potential and then loosely by DFT, which in a few left the potential's cell as it was.", "In our tests the cohesive energies of 22 transition metals missed by 0.4 eV per atom on average, and a compound carries its elements' errors in proportion.", "Without spin–orbit coupling, which lowers free atoms of Tl, Pb, Bi and Po, the cohesive energy is too high.", "The states at the Fermi level are averaged over about 0.1 eV.", "The formation energy is relative to fcc Au and rhombohedral Bi."], "caution": "Some of these results are doubtful; see the notes after them.", "structure": {"cell": {"a": 4.195, "b": 10.963, "c": 4.23}, "sites": [["Au", "4c", 0, 0.0915, 0.25], ["Bi", "4c", 0, 0.3577, 0.25]], "relaxed_in": "r²SCAN", "before_relaxation": {"source": "a calculated one from the Alexandria database", "space_group": "Cmcm", "cell": {"a": 4.186, "b": 10.974, "c": 4.341}, "sites": [["Au", "4c", 0, 0.0904, 0.25], ["Bi", "4c", 0, 0.3586, 0.25]]}}, "values": {"formation_energy_eV_per_atom": 0.0, "energy_above_hull_meV_per_atom": 12, "cohesive_energy_eV_per_atom": 2.85, "band_gap_eV": 0.0, "states_at_fermi_level_per_eV_per_atom": 0.42, "unenhanced_sommerfeld_coefficient_mJ_per_K2_per_mol_of_atoms": 0.99, "density_g_per_cm3": 13.86, "volume_Å3_per_atom": 24.31, "magnetic_order": "none", "formation_energy_with_spin_orbit_eV_per_atom": 0.064, "band_gap_with_spin_orbit_eV": 0.0, "states_at_fermi_level_with_spin_orbit_per_eV_per_atom": 0.45, "dimensions_of_bonding": 3, "is_polar": false, "nearest_neighbours_Å": {"Au–Au": 2.91, "Au–Bi": 2.92}, "neighbours": {"Au": "2 Au at 2.91 Å and 7 Bi (1 at 2.92, 4 at 3.03 and 2 at 3.31 Å)", "Bi": "7 Au (1 at 2.92, 4 at 3.03 and 2 at 3.31 Å)"}, "shortest_distances_of_other_pairs_Å": {"Bi–Bi": 3.77}, "lowest_mixture_of_other_formulas": [{"formula": "AuBi2", "space_group": "Pa-3", "share_of_atoms": 0.75, "formation_energy_eV_per_atom": -0.005, "structure_is_by_analogy": true}, {"formula": "Au", "share_of_atoms": 0.25}], "energy_above_that_mixture_meV_per_atom": 4}, "notes_on_the_results": {"notes": ["In a separate calculation of its elastic constants at 0 K, a strain lowered the structure's energy, so it came out mechanically unstable. These values are for it undistorted.", "The crystal lies 12 meV per atom above another structure of this formula, one from Alexandria in space group P6_3/mmc. That structure has a formation energy of −0.012 eV per atom and 25.7 Å³ per atom, and is listed with 4 atoms in its primitive cell. On its own mesh of k-points, that structure's gap is zero in r²SCAN.", "The relaxed crystal is itself among the listed phases, one from Alexandria.", "No lower state came from starting with parallel spins."]}, "run_times": {"relaxation_and_ground_state": ["The learned potential PET-MAD, first guess at the structure, which DFT may not use (4 atoms): 9 s on 4 vCPUs (Intel Xeon).", "r²SCAN single point, 4 runs (4 atoms): from 5 s (120 k-points, spin-polarised) to 12 s (420 k-points, spin-polarised, light settings) on 4 vCPUs, summing to 33 s.", "r²SCAN relaxation (4 atoms, 420 k-points, 6 steps): 13 s on 4 vCPUs (AMD EPYC).", "r²SCAN relaxation (4 atoms, 2,160 k-points, 5 steps): 11 s on 16 vCPUs (AMD EPYC).", "r²SCAN single point with band energies (4 atoms, 480 k-points, bands at 369 k-points): 29 s on 4 vCPUs (Intel Xeon 6975P-C).", "r²SCAN single point with density of states (4 atoms, 1,890 k-points): 14 s on 4 vCPUs (Intel Xeon 6975P-C).", "r²SCAN+SOC single point with density of states (4 atoms, 1,890 k-points): 80 s on 4 vCPUs (Intel Xeon 6975P-C).", "Together these used 15 vCPU-minutes."]}}